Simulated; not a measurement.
{"formula": "CuH", "space_group": "P6_3mc", "property": "the elastic constants, and the bulk, shear and Young's moduli", "method": {"name": "small strains, starting from the crystal as relaxed in AM05", "program": "VASP 6.6.1", "run_in": "AM05", "as_run": ["VASP strained the relaxed crystal, in AM05."], "in_general": "The cell is strained slightly along each independent direction, its atoms are relaxed, and the elastic constants are read from the stresses, in the ground state's own method and magnetic order. The moduli are Hill's means for a dense polycrystal at 0 K. They say how a perfect crystal gives at first, and nothing of when it yields or breaks. Our DFT code, VASP or ABINIT gives the forces and stresses, and our own scripts fit the constants to them. Outside our DFT code they also relax the atoms, and they correct VASP's stress for its cutoff."}, "notes": ["VASP strained the relaxed crystal, in AM05."], "values": {"bulk_modulus_in_GPa": 125, "shear_modulus_in_GPa": 35, "Young's_modulus_in_GPa": 95}, "structure": {"cell": {"a": 2.82, "c": 4.476}, "sites": [["Cu", "2b", "1/3", "2/3", 0], ["H", "2b", "1/3", "2/3", 0.3824]], "relaxed_in": "AM05", "starting_structure": "a measured one from the Crystallography Open Database"}, "notes_on_the_results": {"notes": ["Elastic constants in GPa (atoms relaxed under strains of about 1%, x along a and y in the plane of a and b): C₁₁ = 169, C₁₂ = 103, C₁₃ = 104, C₃₃ = 168, C₄₄ = 38.0.", "A polycrystal, by Hill's mean: bulk modulus 125 GPa, shear modulus 34.6 GPa, Young's modulus 95.0 GPa, Poisson's ratio 0.37."]}, "run_times": {"this_calculation": ["The learned potential PET-OMat, finite-difference Hessian to precondition DFT's relaxation, 4 runs (4 atoms): 10 to 11 s each on 4 vCPUs (AMD EPYC), summing to 42 s.", "VASP, AM05 relaxation in a fixed cell for the elastic constants, 4 runs (4 atoms, 2,025 k-points): from 15 s (2 steps) to 93 s (4 steps) on 16 vCPUs, summing to 3.6 min.", "Together these used 61 vCPU-minutes."]}}